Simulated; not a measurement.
{"formula": "KGe2Se4", "space_group": "Cm", "property": "relaxed structure and formation energy", "method": {"name": "r²SCAN+rVV10", "program": "dft"}, "notes": ["A learned potential took the relaxation's first steps, and DFT finished it. No distortion of lower symmetry was looked for, except any that an order of spins or orbitals brings, so the crystal may be unstable against one.", "The hull is built from a list of measured and predicted phases of these elements, in the same method. Most of those were relaxed by a learned potential and then loosely by DFT, which in a few left the potential's cell as it was.", "A label such as Ge1 counts that element's sites, in the structure's order.", "The formation energy is relative to bcc K, diamond Ge and trigonal Se.", "The gap in r²SCAN+rVV10 is typically 20 to 30% too narrow, by our tests."], "caution": "Some of these results are doubtful; see the notes after them.", "structure": {"cell": {"a": 6.335, "b": 18.186, "c": 7.015, "beta": 96.3}, "sites": [["K", "4b", 0, 0.1533, 0], ["Ge", "2a", 0.4199, 0, 0.57], ["Ge", "2a", 0.4943, 0, 0.0823], ["Ge", "4b", 0.4963, 0.1902, 0.4014], ["Se", "2a", 0.1968, 0, 0.2843], ["Se", "2a", 0.1997, 0, 0.8159], ["Se", "4b", 0.008, 0.3348, 0.0822], ["Se", "4b", 0.1503, 0.196, 0.5133], ["Se", "4b", 0.1744, 0.4031, 0.5974]], "relaxed_in": "r²SCAN+rVV10", "before_relaxation": {"source": "a guess, made by putting other elements into another crystal's structure, and relaxing or resizing it with learned potentials", "space_group": "Cm", "cell": {"a": 6.414, "b": 18.363, "c": 7.111, "beta": 95.11}, "sites": [["K", "4b", 0, 0.155, 0], ["Ge", "2a", 0.4135, 0, 0.5708], ["Ge", "2a", 0.4805, 0, 0.0843], ["Ge", "4b", 0.4897, 0.1893, 0.3978], ["Se", "2a", 0.191, 0, 0.2925], ["Se", "2a", 0.1961, 0, 0.8197], ["Se", "4b", 0.0064, 0.3361, 0.0832], ["Se", "4b", 0.144, 0.1978, 0.5073], ["Se", "4b", 0.1598, 0.4025, 0.5953]]}}, "values": {"formation_energy_eV_per_atom": -0.621, "energy_above_hull_meV_per_atom": 0, "cohesive_energy_eV_per_atom": 3.46, "band_gap_eV": 1.75, "gap_is_direct": false, "least_direct_gap_eV": 1.95, "density_g_per_cm3": 4.14, "volume_Å3_per_atom": 28.69, "magnetic_order": "none", "dimensions_of_bonding": 3, "is_polar": true, "nearest_neighbours_Å": {"Ge–Se": 2.29, "K–Se": 3.21}, "neighbours": {"K": "8 Se at 3.21 to 3.73 Å", "Ge1 and Ge3": "4 Se at 2.29 to 2.41 Å [GeSe₄ tetrahedron, angles 95 to 117°]", "Ge2": "4 Se (1 at 2.48, 1 at 2.49 and 2 at 3.00 Å, the nearest two 83° apart) [GeSe₄, with angles of 83, 91 and 177°]", "Se1, Se2 and Se4": "2 Ge at 2.32 to 2.49 Å (94 to 107° apart) and 2 K at 3.38 to 3.73 Å", "Se3": "2 Ge at 2.29 and 3.00 Å and 3 K (1 at 3.21, 1 at 3.24 and 1 at 3.35 Å)", "Se5": "2 Ge at 2.38 and 2.39 Å (102° apart) and 1 K at 3.47 Å"}, "shortest_distances_of_other_pairs_Å": {"Ge–Ge": 3.5}, "lowest_mixture_of_other_formulas": [{"formula": "K2Ge2Se5", "space_group": "P2_1/c", "share_of_atoms": 0.643, "formation_energy_eV_per_atom": -0.793, "structure_is_from": "the Materials Project"}, {"formula": "GeSe2", "space_group": "I-42d", "share_of_atoms": 0.214, "formation_energy_eV_per_atom": -0.301, "structure_is_from": "the Materials Project"}, {"formula": "GeSe", "space_group": "R-3m", "share_of_atoms": 0.143, "formation_energy_eV_per_atom": -0.242, "structure_is_from": "Alexandria"}], "energy_above_that_mixture_meV_per_atom": -12}, "notes_on_the_results": {"notes": ["Through its 4 Se, each Ge shares corners with 4 Ge (Ge–Se–Ge 94 to 107°). That count leaves out K.", "The GeSe in the mixture lies 29 meV per atom below a measured form, which is in space group Pnma (COD 1528768).", "Learned potentials relaxed some other structures of this formula and put them higher, and DFT didn't calculate them, so one may still be lower. The nearest is in space group P2_1/c, and is estimated to lie about 55 meV per atom higher.", "The relaxed crystal is itself among the listed phases, one built by analogy with a form of KSn₂Se₄.", "No moments survive from a start with parallel spins.", "The band gap is indirect, from the zone-boundary point k = (0.5, 0.5, −0.5) to a point near k = (0.41, 0, 0.01). The least direct gap lies at a point near k = (0.41, 0, 0.01). Here k is in the reciprocal axes of the conventional cell."], "on_the_method": {"known_error": "On compounds with a large volume per atom in our tests, it missed measured formation enthalpies by 0.06 eV per atom and volumes by 1.7% on average. Its competing phases and elements may have used any of our builds. Put on one zero, their energies agreed within 0.13 meV per atom in nine of ten, but about one magnetic run in fifty ended in another state."}}, "run_times": {"relaxation_and_ground_state": ["The learned potential PET-MAD, first guess at the structure, which DFT may not use (14 atoms): 14 s on 4 vCPUs (AMD EPYC).", "r²SCAN+rVV10 single point (14 atoms, 24 k-points, spin-polarised): 51 s on 4 vCPUs (Intel Xeon).", "r²SCAN+rVV10 single point (14 atoms, 108 k-points): 32 s on 16 vCPUs (Intel Xeon).", "r²SCAN+rVV10 relaxation (14 atoms, 24 k-points, 8 steps): 29 s on 16 vCPUs (Intel Xeon).", "r²SCAN+rVV10 single point with band energies, 3 runs (14 atoms, 24 k-points): from 16 s (bands at 37 k-points) to 24 s (bands at 68 k-points) on 16 vCPUs (Intel Xeon), summing to 62 s.", "Together these used 37 vCPU-minutes."]}}